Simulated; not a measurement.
{"formula": "AgWSbO6", "space_group": "P-31c", "property": "infrared spectrum", "method": {"name": "r²SCAN, from the harmonic vibrations at Γ and the Born charges", "program": "dft", "known_error": "In our tests of r²SCAN on 200 measured infrared and Raman lines of 41 crystals, half of the frequencies were within 1.6% and nine in ten within 7%, soft ones worst, but no intensity was compared with a measurement."}, "notes": ["By symmetry, the optical modes are 3A1g + 8Eg, seen in Raman spectra alone; 5A2u + 9Eu, seen in infrared spectra alone; and 4A1u + 5A2g, seen in neither.", "Only a few kinds of bond are examined in naming a mode's motion, so it may also stretch others.", "The lines are at their harmonic, transverse frequencies. Stability away from Γ wasn't calculated. Intensities are areas, averaged over directions and for a mole of the formula as it's written. A relative one has the largest as 100, and is null where symmetry forbids the line. Brackets give the direction of the field that is absorbed. Only the main shares of the kinetic energy are given.", "The values leave out spin–orbit coupling.", "The remaining notes are on the crystal's structure and ground state.", "r²SCAN puts Cu's and Ag's filled d levels too high, so such a compound's gap is typically 0.8 to 1.5 eV too narrow, and can close."], "structure": {"cell": {"a": 5.274, "c": 10.08}, "sites": [["Ag", "2b", 0, 0, 0], ["W", "2c", "1/3", "2/3", 0.25], ["Sb", "2d", "2/3", "1/3", 0.25], ["O", "12i", 0.0087, 0.3894, 0.1432]], "relaxed_in": "r²SCAN", "starting_structure": "a calculated one from the Alexandria database"}, "values": {"infrared_active_lines": 14, "strongest_line_cm-1": 472, "its_intensity_km_per_mol": 3301, "total_intensity_km_per_mol": 8406, "highest_polar_longitudinal_frequency_cm-1": 688, "lines": [{"frequency_cm-1": 29, "symmetry": "Eg", "relative_intensity": null, "raman_active": true, "kinetic_energy": "W 45%, Sb 30%, O 25%"}, {"frequency_cm-1": 37, "symmetry": "A2u (∥ c)", "relative_intensity": 2, "raman_active": false, "kinetic_energy": "Sb 54%, W 28%"}, {"frequency_cm-1": 51, "symmetry": "A2g", "relative_intensity": null, "raman_active": false, "kinetic_energy": "W 79%, Sb 17%"}, {"frequency_cm-1": 71, "symmetry": "Eu (⊥ c)", "relative_intensity": 0, "raman_active": false, "kinetic_energy": "Ag 99%"}, {"frequency_cm-1": 73, "symmetry": "A2g", "relative_intensity": null, "raman_active": false, "kinetic_energy": "Sb 66%, O 24%"}, {"frequency_cm-1": 83, "symmetry": "Eu (⊥ c)", "relative_intensity": 2, "raman_active": false, "kinetic_energy": "Ag 79%"}, {"frequency_cm-1": 87, "symmetry": "A2u (∥ c)", "relative_intensity": 0, "raman_active": false, "kinetic_energy": "Ag 67%, W 26%"}, {"frequency_cm-1": 91, "symmetry": "A1u", "relative_intensity": null, "raman_active": false, "kinetic_energy": "Ag 100%"}, {"frequency_cm-1": 170, "symmetry": "Eu (⊥ c)", "relative_intensity": 0, "raman_active": false, "kinetic_energy": "O 97%"}, {"frequency_cm-1": 191, "symmetry": "Eg", "relative_intensity": null, "raman_active": true, "kinetic_energy": "O 95%"}, {"frequency_cm-1": 238, "symmetry": "A2u (∥ c)", "relative_intensity": 0, "raman_active": false, "kinetic_energy": "O 92%"}, {"frequency_cm-1": 255, "symmetry": "A2g", "relative_intensity": null, "raman_active": false, "kinetic_energy": "O 96%"}, {"frequency_cm-1": 261, "symmetry": "Eu (⊥ c)", "relative_intensity": 24, "raman_active": false, "kinetic_energy": "W 46%, O 32%, Sb 21%"}, {"frequency_cm-1": 262, "symmetry": "Eg", "relative_intensity": null, "raman_active": true, "kinetic_energy": "W 47%, O 32%, Sb 21%"}, {"frequency_cm-1": 276, "symmetry": "A1u", "relative_intensity": null, "raman_active": false, "kinetic_energy": "O 100%"}, {"frequency_cm-1": 291, "symmetry": "A1g", "relative_intensity": null, "raman_active": true, "kinetic_energy": "O 100%"}, {"frequency_cm-1": 297, "symmetry": "Eu (⊥ c)", "relative_intensity": 57, "raman_active": false, "kinetic_energy": "O 62%, Sb 37%"}, {"frequency_cm-1": 302, "symmetry": "Eg", "relative_intensity": null, "raman_active": true, "kinetic_energy": "O 64%, Sb 36%"}, {"frequency_cm-1": 472, "symmetry": "Eu (⊥ c)", "relative_intensity": 100, "raman_active": false, "kinetic_energy": "O 97%", "motion": "stretches W–O"}, {"frequency_cm-1": 475, "symmetry": "Eg", "relative_intensity": null, "raman_active": true, "kinetic_energy": "O 99%"}, {"frequency_cm-1": 489, "symmetry": "Eg", "relative_intensity": null, "raman_active": true, "kinetic_energy": "O 94%", "motion": "stretches Sb–O"}, {"frequency_cm-1": 501, "symmetry": "Eu (⊥ c)", "relative_intensity": 18, "raman_active": false, "kinetic_energy": "O 95%", "motion": "stretches Sb–O"}, {"frequency_cm-1": 542, "symmetry": "A2u (∥ c)", "relative_intensity": 11, "raman_active": false, "kinetic_energy": "O 82%, Sb 15%", "motion": "stretches Sb–O"}, {"frequency_cm-1": 551, "symmetry": "A2g", "relative_intensity": null, "raman_active": false, "kinetic_energy": "O 92%", "motion": "stretches Sb–O"}, {"frequency_cm-1": 556, "symmetry": "Eg", "relative_intensity": null, "raman_active": true, "kinetic_energy": "O 98%", "motion": "stretches W–O"}, {"frequency_cm-1": 558, "symmetry": "Eu (⊥ c)", "relative_intensity": 20, "raman_active": false, "kinetic_energy": "O 99%", "motion": "stretches W–O"}, {"frequency_cm-1": 581, "symmetry": "A2u (∥ c)", "relative_intensity": 21, "raman_active": false, "kinetic_energy": "O 93%", "motion": "stretches W–O"}, {"frequency_cm-1": 635, "symmetry": "A1u", "relative_intensity": null, "raman_active": false, "kinetic_energy": "O 100%", "motion": "stretches Sb–O"}, {"frequency_cm-1": 638, "symmetry": "A1g", "relative_intensity": null, "raman_active": true, "kinetic_energy": "O 100%", "motion": "stretches Sb–O"}, {"frequency_cm-1": 649, "symmetry": "Eg", "relative_intensity": null, "raman_active": true, "kinetic_energy": "O 94%", "motion": "stretches Sb–O"}, {"frequency_cm-1": 655, "symmetry": "Eu (⊥ c)", "relative_intensity": 0, "raman_active": false, "kinetic_energy": "O 94%", "motion": "stretches Sb–O"}, {"frequency_cm-1": 663, "symmetry": "A2g", "relative_intensity": null, "raman_active": false, "kinetic_energy": "O 85%", "motion": "stretches W–O"}, {"frequency_cm-1": 767, "symmetry": "A1g", "relative_intensity": null, "raman_active": true, "kinetic_energy": "O 100%", "motion": "stretches W–O"}, {"frequency_cm-1": 769, "symmetry": "A1u", "relative_intensity": null, "raman_active": false, "kinetic_energy": "O 100%", "motion": "stretches W–O"}]}, "ground_state": {"method": "r²SCAN", "program": "dft", "energy_above_hull_meV_per_atom": 109, "magnetic_order": "none"}, "notes_on_the_results": {"notes": ["The Born charges, as means over directions and each element's atoms, are 1.42 for Ag, 6.95 for W, 4.67 for Sb and −2.17 for O. A line's dipole needn't follow from the mean Born charges, since their principal values run from 4.97 to 7.94 for W, from 2.12 to 5.94 for Sb and from −3.93 to −1.01 for O."]}, "run_times": {"this_property": ["r²SCAN DFPT Γ-point phonons, permittivity and Born charges with their ground state (18 atoms, 108 k-points, further k-points of its own for the field's response): 2.0 min on 16 vCPUs (Intel Xeon).", "r²SCAN DFPT Γ-point phonons with their ground state (18 atoms, 500 k-points): 3.4 min on 16 vCPUs (Intel Xeon).", "Together these used 86 vCPU-minutes."]}}